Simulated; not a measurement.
{"material": "amorphous Zr₀.₆Y₀.₄O₁.₈ on GaN", "family": "amorphous insulators on GaN and silicon carbide", "design": {"channel": "GaN", "host": "Zr", "guest": "Y", "share": 0.4, "nitrogen": 0}, "what": "one periodic stack of amorphous Zr₀.₆Y₀.₄O₁.₈ and GaN(0001), with two interfaces", "formula": "Ga120Y14Zr21H18N120O72", "method": "Quenched from the melt with the learned potential PET-MAD, and partly relaxed in r²SCAN with the channel's inner planes held. The barriers use this stack's line-up, HSE06 edges for the channel, and dielectric-dependent PBE0 edges for the vibrating glass. The channel is two mirrored halves, whose backs are capped with hydrogen and face each other across a gap.", "check_against_measurements": {"summary": "Barriers for holes were compared with 18 photoemission values from three groups, mostly of simple oxides on GaN. A change of insulator within one group's values was 0.63 eV off, against 1.03 eV for predicting no change, but among the metal oxides alone it was hardly better than predicting no change. Barriers for electrons failed the same check (1.6 eV off, no better than no change), and oxynitrides, the interface's own dipole and the other properties are unchecked.", "properties": {"barrier for holes": {"bar": "missed, with an error in a change of 0.63 eV, where 0.5 was allowed and predicting no change gives 1.03", "least_change_taken_as_resolved": "0.65 eV"}}, "failed": {"barrier for electrons": "an error in a change of 1.63 eV, against a bar of 0.50 and 1.60 for predicting no change"}}, "caveats": ["The hybrid's gaps of these glasses can miss those of real films by about 2 eV either way. Silica's is 9.9 eV against a measured 8.9 (Afanas'ev and Stesmans, 2000), and MgO's barriers on GaN are 2.3 eV for holes and 0.1 for electrons, against a measured 1.2 and 2.8 (Supardan and colleagues, 2019)."], "caution": "Some of these results are doubtful; see the notes after them.", "against_photoemission": "This very pair wasn't compared. In the check's ZrO₂ on GaN, the insulator's conduction edge over the channel's valence edge is 0.32 eV below one group's measured value, and the barrier for holes is 0.75 eV above one group's measured value. This design may miss by another amount.", "quench_ps": 13.8, "barriers_ev": {"electrons": 1.181, "holes": 1.353}, "r2scan_gap_at_one_k_point_ev": 2.245, "largest_force_left_ev_angstrom": 0.036, "structure_from_learned_potential": {"lattice_angstrom": [[9.567, 5.524, 0.0], [-9.567, 5.524, 0.0], [0.0, 0.0, 44.678]], "sites_fractional": [["Ga", 0.9974, 0.5003, 0.6268], ["Ga", 0.1658, 0.8339, 0.6271], ["Ga", 0.0003, 0.0022, 0.6257], ["Ga", 0.1657, 0.3337, 0.629], ["Ga", 0.335, 0.6659, 0.6272], ["Ga", 0.3333, 0.1637, 0.6272], ["Ga", 0.4999, 0.5018, 0.6287], ["Ga", 0.666, 0.833, 0.6296], ["Ga", 0.4981, 0.9981, 0.6269], ["Ga", 0.6653, 0.3287, 0.6285], ["Ga", 0.8329, 0.6675, 0.6251], ["Ga", 0.8344, 0.1648, 0.6273], ["N", 0.1672, 0.6674, 0.6138], ["N", 0.3324, 0.9985, 0.6126], ["N", 0.1686, 0.1695, 0.6137], ["N", 0.3316, 0.4968, 0.6135], ["N", 0.5006, 0.833, 0.6136], ["N", 0.5005, 0.3337, 0.6146], ["N", 0.6649, 0.667, 0.6136], ["N", 0.8309, 0.997, 0.6132], ["N", 0.667, 0.1642, 0.6135], ["N", 0.8296, 0.4975, 0.6131], ["N", 0.0008, 0.8352, 0.6125], ["N", 0.0002, 0.3334, 0.6138], ["Ga", 0.1671, 0.667, 0.5699], ["Ga", 0.3333, 0.9998, 0.5694], ["Ga", 0.1674, 0.1678, 0.5698], ["Ga", 0.333, 0.4992, 0.57], ["Ga", 0.5005, 0.8334, 0.57], ["Ga", 0.5006, 0.334, 0.5704], ["Ga", 0.6657, 0.6668, 0.57], ["Ga", 0.8322, 0.999, 0.5697], ["Ga", 0.6668, 0.1666, 0.5699], ["Ga", 0.8326, 0.4991, 0.5696], ["Ga", 0.0006, 0.8338, 0.5692], ["Ga", 0.0004, 0.3332, 0.57], ["N", 0.0, 0.5, 0.5555], ["N", 0.1667, 0.8333, 0.5555], ["N", 0.0, 0.0, 0.5555], ["N", 0.1667, 0.3333, 0.5555], ["N", 0.3333, 0.6667, 0.5555], ["N", 0.3333, 0.1667, 0.5555], ["N", 0.5, 0.5, 0.5555], ["N", 0.6667, 0.8333, 0.5555], ["N", 0.5, 0.0, 0.5555], ["N", 0.6667, 0.3333, 0.5555], ["N", 0.8333, 0.6667, 0.5555], ["N", 0.8333, 0.1667, 0.5555], ["Ga", 0.0, 0.5, 0.5117], ["Ga", 0.1667, 0.8333, 0.5117], ["Ga", 0.0, 0.0, 0.5117], ["Ga", 0.1667, 0.3333, 0.5117], ["Ga", 0.3333, 0.6667, 0.5117], ["Ga", 0.3333, 0.1667, 0.5117], ["Ga", 0.5, 0.5, 0.5117], ["Ga", 0.6667, 0.8333, 0.5117], ["Ga", 0.5, 0.0, 0.5117], ["Ga", 0.6667, 0.3333, 0.5117], ["Ga", 0.8333, 0.6667, 0.5117], ["Ga", 0.8333, 0.1667, 0.5117], ["N", 0.1667, 0.6667, 0.4974], ["N", 0.3333, 1.0, 0.4974], ["N", 0.1667, 0.1667, 0.4974], ["N", 0.3333, 0.5, 0.4974], ["N", 0.5, 0.8333, 0.4974], ["N", 0.5, 0.3333, 0.4974], ["N", 0.6667, 0.6667, 0.4974], ["N", 0.8333, 1.0, 0.4974], ["N", 0.6667, 0.1667, 0.4974], ["N", 0.8333, 0.5, 0.4974], ["N", 0.0, 0.8333, 0.4974], ["N", 1.0, 0.3333, 0.4974], ["Ga", 0.1667, 0.6667, 0.4536], ["Ga", 0.3333, 1.0, 0.4536], ["Ga", 0.1667, 0.1667, 0.4536], ["Ga", 0.3333, 0.5, 0.4536], ["Ga", 0.5, 0.8333, 0.4536], ["Ga", 0.5, 0.3333, 0.4536], ["Ga", 0.6667, 0.6667, 0.4536], ["Ga", 0.8333, 1.0, 0.4536], ["Ga", 0.6667, 0.1667, 0.4536], ["Ga", 0.8333, 0.5, 0.4536], ["Ga", 0.0, 0.8333, 0.4536], ["Ga", 1.0, 0.3333, 0.4536], ["N", 0.0, 0.5, 0.4393], ["N", 0.1667, 0.8333, 0.4393], ["N", 0.0, 0.0, 0.4393], ["N", 0.1667, 0.3333, 0.4393], ["N", 0.3333, 0.6667, 0.4393], ["N", 0.3333, 0.1667, 0.4393], ["N", 0.5, 0.5, 0.4393], ["N", 0.6667, 0.8333, 0.4393], ["N", 0.5, 0.0, 0.4393], ["N", 0.6667, 0.3333, 0.4393], ["N", 0.8333, 0.6667, 0.4393], ["N", 0.8333, 0.1667, 0.4393], ["Ga", 0.0, 0.5, 0.3955], ["Ga", 0.1667, 0.8333, 0.3955], ["Ga", 0.0, 0.0, 0.3955], ["Ga", 0.1667, 0.3333, 0.3955], ["Ga", 0.3333, 0.6667, 0.3955], ["Ga", 0.3333, 0.1667, 0.3955], ["Ga", 0.5, 0.5, 0.3955], ["Ga", 0.6667, 0.8333, 0.3955], ["Ga", 0.5, 0.0, 0.3955], ["Ga", 0.6667, 0.3333, 0.3955], ["Ga", 0.8333, 0.6667, 0.3955], ["Ga", 0.8333, 0.1667, 0.3955], ["N", 0.1667, 0.6667, 0.3811], ["N", 0.3333, 1.0, 0.3811], ["N", 0.1667, 0.1667, 0.3811], ["N", 0.3333, 0.5, 0.3811], ["N", 0.5, 0.8333, 0.3811], ["N", 0.5, 0.3333, 0.3811], ["N", 0.6667, 0.6667, 0.3811], ["N", 0.8333, 1.0, 0.3811], ["N", 0.6667, 0.1667, 0.3811], ["N", 0.8333, 0.5, 0.3811], ["N", 0.0, 0.8333, 0.3811], ["N", 1.0, 0.3333, 0.3811], ["H", 0.3333, 1.0, 0.3583], ["H", 0.1667, 0.1667, 0.3583], ["H", 0.3333, 0.5, 0.3583], ["H", 0.5, 0.8333, 0.3583], ["H", 0.6667, 0.6667, 0.3583], ["H", 0.6667, 0.1667, 0.3583], ["H", 0.8333, 0.5, 0.3583], ["H", 0.0, 0.8333, 0.3583], ["H", 1.0, 0.3333, 0.3583], ["Ga", 0.0002, 0.4955, 0.9988], ["Ga", 0.1688, 0.8297, 0.0004], ["Ga", 0.0017, 0.9932, 0.0006], ["Ga", 0.1687, 0.329, 0.9999], ["Ga", 0.3338, 0.6617, 0.0005], ["Ga", 0.3298, 0.1604, 0.9999], ["Ga", 0.5038, 0.5028, 0.0009], ["Ga", 0.6683, 0.8342, 0.0008], ["Ga", 0.497, 0.9952, 0.002], ["Ga", 0.6675, 0.3293, 0.9998], ["Ga", 0.8352, 0.6626, 0.0004], ["Ga", 0.8377, 0.1622, 0.9976], ["N", 0.1667, 0.6618, 0.014], ["N", 0.3318, 0.9961, 0.0154], ["N", 0.165, 0.1629, 0.0149], ["N", 0.3338, 0.4964, 0.0144], ["N", 0.4989, 0.8287, 0.0149], ["N", 0.5013, 0.3322, 0.0137], ["N", 0.6708, 0.6675, 0.0149], ["N", 0.8366, 0.9986, 0.0144], ["N", 0.6694, 0.1628, 0.0133], ["N", 0.8331, 0.4954, 0.0143], ["N", 0.0016, 0.8272, 0.0147], ["N", 0.001, 0.3296, 0.0134], ["Ga", 0.1663, 0.6659, 0.0578], ["Ga", 0.3328, 0.9996, 0.0585], ["Ga", 0.1666, 0.1664, 0.0581], ["Ga", 0.3332, 0.4994, 0.0581], ["Ga", 0.4999, 0.8324, 0.0584], ["Ga", 0.5003, 0.3331, 0.0576], ["Ga", 0.6675, 0.6669, 0.0583], ["Ga", 0.8341, 0.0005, 0.0579], ["Ga", 0.6679, 0.1666, 0.0576], ["Ga", 0.8334, 0.4994, 0.0579], ["Ga", 0.0002, 0.8325, 0.0582], ["Ga", 0.9999, 0.3327, 0.0573], ["N", 0.0, 0.5, 0.0725], ["N", 0.1667, 0.8333, 0.0725], ["N", 0.0, 0.0, 0.0725], ["N", 0.1667, 0.3333, 0.0725], ["N", 0.3333, 0.6667, 0.0725], ["N", 0.3333, 0.1667, 0.0725], ["N", 0.5, 0.5, 0.0725], ["N", 0.6667, 0.8333, 0.0725], ["N", 0.5, 0.0, 0.0725], ["N", 0.6667, 0.3333, 0.0725], ["N", 0.8333, 0.6667, 0.0725], ["N", 0.8333, 0.1667, 0.0725], ["Ga", 0.0, 0.5, 0.1163], ["Ga", 0.1667, 0.8333, 0.1163], ["Ga", 0.0, 0.0, 0.1163], ["Ga", 0.1667, 0.3333, 0.1163], ["Ga", 0.3333, 0.6667, 0.1163], ["Ga", 0.3333, 0.1667, 0.1163], ["Ga", 0.5, 0.5, 0.1163], ["Ga", 0.6667, 0.8333, 0.1163], ["Ga", 0.5, 0.0, 0.1163], ["Ga", 0.6667, 0.3333, 0.1163], ["Ga", 0.8333, 0.6667, 0.1163], ["Ga", 0.8333, 0.1667, 0.1163], ["N", 0.1667, 0.6667, 0.1306], ["N", 0.3333, 1.0, 0.1306], ["N", 0.1667, 0.1667, 0.1306], ["N", 0.3333, 0.5, 0.1306], ["N", 0.5, 0.8333, 0.1306], ["N", 0.5, 0.3333, 0.1306], ["N", 0.6667, 0.6667, 0.1306], ["N", 0.8333, 1.0, 0.1306], ["N", 0.6667, 0.1667, 0.1306], ["N", 0.8333, 0.5, 0.1306], ["N", 0.0, 0.8333, 0.1306], ["N", 1.0, 0.3333, 0.1306], ["Ga", 0.1667, 0.6667, 0.1744], ["Ga", 0.3333, 1.0, 0.1744], ["Ga", 0.1667, 0.1667, 0.1744], ["Ga", 0.3333, 0.5, 0.1744], ["Ga", 0.5, 0.8333, 0.1744], ["Ga", 0.5, 0.3333, 0.1744], ["Ga", 0.6667, 0.6667, 0.1744], ["Ga", 0.8333, 1.0, 0.1744], ["Ga", 0.6667, 0.1667, 0.1744], ["Ga", 0.8333, 0.5, 0.1744], ["Ga", 0.0, 0.8333, 0.1744], ["Ga", 1.0, 0.3333, 0.1744], ["N", 0.0, 0.5, 0.1887], ["N", 0.1667, 0.8333, 0.1887], ["N", 0.0, 0.0, 0.1887], ["N", 0.1667, 0.3333, 0.1887], ["N", 0.3333, 0.6667, 0.1887], ["N", 0.3333, 0.1667, 0.1887], ["N", 0.5, 0.5, 0.1887], ["N", 0.6667, 0.8333, 0.1887], ["N", 0.5, 0.0, 0.1887], ["N", 0.6667, 0.3333, 0.1887], ["N", 0.8333, 0.6667, 0.1887], ["N", 0.8333, 0.1667, 0.1887], ["Ga", 0.0, 0.5, 0.2325], ["Ga", 0.1667, 0.8333, 0.2325], ["Ga", 0.0, 0.0, 0.2325], ["Ga", 0.1667, 0.3333, 0.2325], ["Ga", 0.3333, 0.6667, 0.2325], ["Ga", 0.3333, 0.1667, 0.2325], ["Ga", 0.5, 0.5, 0.2325], ["Ga", 0.6667, 0.8333, 0.2325], ["Ga", 0.5, 0.0, 0.2325], ["Ga", 0.6667, 0.3333, 0.2325], ["Ga", 0.8333, 0.6667, 0.2325], ["Ga", 0.8333, 0.1667, 0.2325], ["N", 0.1667, 0.6667, 0.2468], ["N", 0.3333, 1.0, 0.2468], ["N", 0.1667, 0.1667, 0.2468], ["N", 0.3333, 0.5, 0.2468], ["N", 0.5, 0.8333, 0.2468], ["N", 0.5, 0.3333, 0.2468], ["N", 0.6667, 0.6667, 0.2468], ["N", 0.8333, 1.0, 0.2468], ["N", 0.6667, 0.1667, 0.2468], ["N", 0.8333, 0.5, 0.2468], ["N", 0.0, 0.8333, 0.2468], ["N", 1.0, 0.3333, 0.2468], ["H", 0.3333, 1.0, 0.2697], ["H", 0.1667, 0.1667, 0.2697], ["H", 0.3333, 0.5, 0.2697], ["H", 0.5, 0.8333, 0.2697], ["H", 0.6667, 0.6667, 0.2697], ["H", 0.6667, 0.1667, 0.2697], ["H", 0.8333, 0.5, 0.2697], ["H", 0.0, 0.8333, 0.2697], ["H", 1.0, 0.3333, 0.2697], ["O", 0.3059, 0.7369, 0.8402], ["O", 0.6669, 0.323, 0.9573], ["O", 0.178, 0.8248, 0.9582], ["O", 0.1765, 0.3314, 0.9579], ["Y", 0.3556, 0.3217, 0.6984], ["Y", 0.6564, 0.265, 0.8626], ["O", 0.7945, 0.319, 0.9026], ["Y", 0.2778, 0.9076, 0.8162], ["Zr", 0.0082, 0.2755, 0.8623], ["O", 0.0034, 0.8498, 0.7761], ["O", 0.0847, 0.4744, 0.8418], ["Zr", 0.3368, 1.0, 0.6958], ["O", 0.4591, 0.0485, 0.8487], ["O", 0.8662, 0.832, 0.9116], ["O", 0.6674, 0.5087, 0.9079], ["O", 0.1561, 0.3275, 0.6721], ["O", 0.7232, 0.2211, 0.7852], ["O", 0.4802, 0.3339, 0.8516], ["Zr", 0.6886, 0.0454, 0.8122], ["O", 0.6762, 0.3158, 0.6697], ["Zr", 0.5607, 0.5269, 0.8728], ["O", 0.2889, 0.6559, 0.9007], ["O", 0.1621, 0.2388, 0.7255], ["Zr", 0.9871, 0.845, 0.6917], ["O", 0.153, 0.8928, 0.7232], ["O", 0.3395, 0.6508, 0.6681], ["O", 0.2325, 0.773, 0.7719], ["O", 0.8335, 0.6561, 0.958], ["O", 0.8518, 0.6805, 0.6663], ["Zr", 0.0532, 0.8616, 0.9282], ["O", 0.9488, 0.9743, 0.7231], ["Y", 0.6564, 0.1283, 0.9323], ["O", 0.0457, 0.7443, 0.8334], ["O", 0.7313, 0.6729, 0.8474], ["Y", 0.1029, 0.6483, 0.8699], ["O", 0.4832, 0.9978, 0.7276], ["O", 0.3322, 0.6659, 0.7234], ["O", 0.366, 0.1585, 0.7266], ["O", 0.4823, 0.5063, 0.7284], ["O", 0.8871, 0.2248, 0.7261], ["Zr", 0.4647, 0.7863, 0.8709], ["Zr", 0.0402, 0.7102, 0.7548], ["Zr", 0.4997, 0.5184, 0.7728], ["O", 0.4883, 0.0045, 0.6683], ["O", 0.4242, 0.5814, 0.8509], ["Zr", 0.4287, 0.8017, 0.7574], ["O", 0.8396, 0.1465, 0.9558], ["O", 0.2346, 0.8664, 0.8985], ["O", 0.4818, 0.9789, 0.9607], ["O", 0.8051, 0.9934, 0.7904], ["O", 0.493, 0.5096, 0.6702], ["O", 0.4956, 0.9668, 0.7896], ["Y", 0.1546, 0.5178, 0.6957], ["O", 0.6008, 0.7958, 0.7369], ["O", 0.1794, 0.3, 0.8402], ["Zr", 0.2678, 0.4842, 0.9265], ["O", 0.2262, 0.0638, 0.8433], ["O", 0.8423, 0.1519, 0.6686], ["Zr", 0.6871, 0.6972, 0.9363], ["O", 0.1621, 0.8549, 0.6687], ["Zr", 0.5058, 0.6777, 0.6969], ["Y", 0.4762, 0.3277, 0.9369], ["O", 0.6489, 0.8196, 0.6707], ["Y", 0.7996, 0.8382, 0.76], ["Zr", 0.8599, 0.3551, 0.7565], ["Y", 0.8021, 0.8741, 0.8697], ["Zr", 0.9901, 0.1518, 0.6985], ["O", 0.3014, 0.0912, 0.788], ["O", 0.5127, 0.9246, 0.9051], ["Y", 0.0162, 0.1416, 0.9306], ["O", 0.6361, 0.8971, 0.8457], ["O", 0.3352, 0.152, 0.6688], ["Y", 0.1568, 0.062, 0.7515], ["O", 0.0112, 0.9763, 0.9598], ["O", 0.8807, 0.6946, 0.7242], ["O", 0.5003, 0.1886, 0.9031], ["O", 0.0937, 0.3585, 0.9025], ["O", 0.4178, 0.6533, 0.787], ["O", 0.9926, 0.5078, 0.6679], ["O", 0.3256, 0.1588, 0.96], ["Zr", 0.2717, 0.5235, 0.8227], ["O", 0.0027, 0.5277, 0.728], ["Zr", 0.8468, 0.6225, 0.8182], ["Zr", 0.319, 0.0623, 0.8821], ["O", 0.5982, 0.7203, 0.8946], ["Y", 0.6765, 0.1445, 0.6964], ["Zr", 0.3291, 0.2487, 0.8199], ["O", 0.8078, 0.1969, 0.8427], ["Zr", 0.8446, 0.4866, 0.9307], ["O", 0.6696, 0.8322, 0.9599], ["O", 0.3027, 0.3922, 0.793], ["O", 0.326, 0.6543, 0.9581], ["O", 0.9258, 0.0915, 0.8839], ["O", 0.7021, 0.6409, 0.785], ["O", 0.7023, 0.323, 0.7309], ["Y", 0.512, 0.1675, 0.7646], ["O", 0.1523, 0.0499, 0.9066], ["O", 0.9083, 0.5394, 0.7808], ["O", 0.5174, 0.5262, 0.9594], ["O", 0.7923, 0.4633, 0.8423], ["Y", 0.8229, 0.5033, 0.6948], ["O", 0.9815, 0.488, 0.9582], ["O", 0.0018, 0.0104, 0.6674], ["Zr", 0.3406, 0.8212, 0.9346], ["O", 0.5059, 0.3476, 0.7875], ["O", 0.3886, 0.4289, 0.9046], ["O", 0.9801, 0.6571, 0.9071]]}, "structure_after_r2scan": {"lattice_angstrom": [[9.567, 5.524, 0.0], [-9.567, 5.524, 0.0], [0.0, 0.0, 44.678]], "sites_fractional": [["Ga", 0.9962, 0.5016, 0.6273], ["Ga", 0.1648, 0.8353, 0.6276], ["Ga", 0.9995, 0.004, 0.6258], ["Ga", 0.1643, 0.3352, 0.6291], ["Ga", 0.333, 0.6662, 0.6274], ["Ga", 0.3323, 0.1655, 0.6273], ["Ga", 0.499, 0.5033, 0.629], ["Ga", 0.6643, 0.8336, 0.6298], ["Ga", 0.4968, 0.9995, 0.6275], ["Ga", 0.6647, 0.331, 0.6286], ["Ga", 0.8322, 0.6696, 0.6253], ["Ga", 0.8322, 0.1651, 0.6275], ["N", 0.1657, 0.6686, 0.614], ["N", 0.3314, 0.9999, 0.6129], ["N", 0.1676, 0.171, 0.6137], ["N", 0.3306, 0.498, 0.6136], ["N", 0.4989, 0.8341, 0.6139], ["N", 0.4996, 0.3352, 0.6146], ["N", 0.664, 0.6683, 0.6136], ["N", 0.8297, 0.998, 0.6134], ["N", 0.6656, 0.1657, 0.6137], ["N", 0.8293, 0.4997, 0.6132], ["N", 0.0005, 0.8371, 0.6126], ["N", 0.9985, 0.3343, 0.614], ["Ga", 0.1669, 0.6672, 0.5701], ["Ga", 0.3332, 0.9999, 0.5696], ["Ga", 0.1673, 0.168, 0.5699], ["Ga", 0.3329, 0.4993, 0.5701], ["Ga", 0.5003, 0.8336, 0.5702], ["Ga", 0.5004, 0.3342, 0.5705], ["Ga", 0.6656, 0.667, 0.57], ["Ga", 0.832, 0.9991, 0.5699], ["Ga", 0.6666, 0.1666, 0.57], ["Ga", 0.8325, 0.4994, 0.5697], ["Ga", 0.0006, 0.834, 0.5693], ["Ga", 0.0002, 0.3334, 0.5701], ["N", 0.0, 0.5, 0.5555], ["N", 0.1667, 0.8333, 0.5555], ["N", 0.0, 0.0, 0.5555], ["N", 0.1667, 0.3333, 0.5555], ["N", 0.3333, 0.6667, 0.5555], ["N", 0.3333, 0.1667, 0.5555], ["N", 0.5, 0.5, 0.5555], ["N", 0.6667, 0.8333, 0.5555], ["N", 0.5, 0.0, 0.5555], ["N", 0.6667, 0.3333, 0.5555], ["N", 0.8333, 0.6667, 0.5555], ["N", 0.8333, 0.1667, 0.5555], ["Ga", 0.0, 0.5, 0.5117], ["Ga", 0.1667, 0.8333, 0.5117], ["Ga", 0.0, 0.0, 0.5117], ["Ga", 0.1667, 0.3333, 0.5117], ["Ga", 0.3333, 0.6667, 0.5117], ["Ga", 0.3333, 0.1667, 0.5117], ["Ga", 0.5, 0.5, 0.5117], ["Ga", 0.6667, 0.8333, 0.5117], ["Ga", 0.5, 0.0, 0.5117], ["Ga", 0.6667, 0.3333, 0.5117], ["Ga", 0.8333, 0.6667, 0.5117], ["Ga", 0.8333, 0.1667, 0.5117], ["N", 0.1667, 0.6667, 0.4974], ["N", 0.3333, 1.0, 0.4974], ["N", 0.1667, 0.1667, 0.4974], ["N", 0.3333, 0.5, 0.4974], ["N", 0.5, 0.8333, 0.4974], ["N", 0.5, 0.3333, 0.4974], ["N", 0.6667, 0.6667, 0.4974], ["N", 0.8333, 1.0, 0.4974], ["N", 0.6667, 0.1667, 0.4974], ["N", 0.8333, 0.5, 0.4974], ["N", 0.0, 0.8333, 0.4974], ["N", 1.0, 0.3333, 0.4974], ["Ga", 0.1667, 0.6667, 0.4536], ["Ga", 0.3333, 1.0, 0.4536], ["Ga", 0.1667, 0.1667, 0.4536], ["Ga", 0.3333, 0.5, 0.4536], ["Ga", 0.5, 0.8333, 0.4536], ["Ga", 0.5, 0.3333, 0.4536], ["Ga", 0.6667, 0.6667, 0.4536], ["Ga", 0.8333, 1.0, 0.4536], ["Ga", 0.6667, 0.1667, 0.4536], ["Ga", 0.8333, 0.5, 0.4536], ["Ga", 0.0, 0.8333, 0.4536], ["Ga", 1.0, 0.3333, 0.4536], ["N", 0.0, 0.5, 0.4393], ["N", 0.1667, 0.8333, 0.4393], ["N", 0.0, 0.0, 0.4393], ["N", 0.1667, 0.3333, 0.4393], ["N", 0.3333, 0.6667, 0.4393], ["N", 0.3333, 0.1667, 0.4393], ["N", 0.5, 0.5, 0.4393], ["N", 0.6667, 0.8333, 0.4393], ["N", 0.5, 0.0, 0.4393], ["N", 0.6667, 0.3333, 0.4393], ["N", 0.8333, 0.6667, 0.4393], ["N", 0.8333, 0.1667, 0.4393], ["Ga", 0.0, 0.5, 0.3955], ["Ga", 0.1667, 0.8333, 0.3955], ["Ga", 0.0, 0.0, 0.3955], ["Ga", 0.1667, 0.3333, 0.3955], ["Ga", 0.3333, 0.6667, 0.3955], ["Ga", 0.3333, 0.1667, 0.3955], ["Ga", 0.5, 0.5, 0.3955], ["Ga", 0.6667, 0.8333, 0.3955], ["Ga", 0.5, 0.0, 0.3955], ["Ga", 0.6667, 0.3333, 0.3955], ["Ga", 0.8333, 0.6667, 0.3955], ["Ga", 0.8333, 0.1667, 0.3955], ["N", 0.1667, 0.6667, 0.3811], ["N", 0.3333, 1.0, 0.3811], ["N", 0.1667, 0.1667, 0.3811], ["N", 0.3333, 0.5, 0.3811], ["N", 0.5, 0.8333, 0.3811], ["N", 0.5, 0.3333, 0.3811], ["N", 0.6667, 0.6667, 0.3811], ["N", 0.8333, 1.0, 0.3811], ["N", 0.6667, 0.1667, 0.3811], ["N", 0.8333, 0.5, 0.3811], ["N", 0.0, 0.8333, 0.3811], ["N", 1.0, 0.3333, 0.3811], ["H", 0.3333, 1.0, 0.3583], ["H", 0.1667, 0.1667, 0.3583], ["H", 0.3333, 0.5, 0.3583], ["H", 0.5, 0.8333, 0.3583], ["H", 0.6667, 0.6667, 0.3583], ["H", 0.6667, 0.1667, 0.3583], ["H", 0.8333, 0.5, 0.3583], ["H", 0.0, 0.8333, 0.3583], ["H", 1.0, 0.3333, 0.3583], ["Ga", 0.0008, 0.4983, 0.9989], ["Ga", 0.1692, 0.8326, 0.0005], ["Ga", 0.0027, 0.9967, 0.0005], ["Ga", 0.1701, 0.3324, 0.9998], ["Ga", 0.3345, 0.6648, 0.0005], ["Ga", 0.3317, 0.1636, 0.0001], ["Ga", 0.5055, 0.5059, 0.0012], ["Ga", 0.6691, 0.8364, 0.0009], ["Ga", 0.498, 0.998, 0.002], ["Ga", 0.6679, 0.3327, 0.9997], ["Ga", 0.8357, 0.6655, 0.0004], ["Ga", 0.8377, 0.1649, 0.9978], ["N", 0.1674, 0.6646, 0.014], ["N", 0.3327, 0.9983, 0.0155], ["N", 0.1665, 0.1661, 0.0148], ["N", 0.3351, 0.4997, 0.0144], ["N", 0.4999, 0.8313, 0.0149], ["N", 0.5025, 0.3352, 0.014], ["N", 0.6723, 0.6705, 0.0152], ["N", 0.8374, 0.0014, 0.0144], ["N", 0.6699, 0.1659, 0.0133], ["N", 0.8342, 0.4984, 0.0142], ["N", 0.0024, 0.8303, 0.0146], ["N", 0.0021, 0.3323, 0.0133], ["Ga", 0.1664, 0.6662, 0.0578], ["Ga", 0.3329, 0.9999, 0.0585], ["Ga", 0.1666, 0.1668, 0.058], ["Ga", 0.3332, 0.4997, 0.0581], ["Ga", 0.4999, 0.8327, 0.0583], ["Ga", 0.5005, 0.3335, 0.0577], ["Ga", 0.6678, 0.6674, 0.0584], ["Ga", 0.8342, 0.0008, 0.0578], ["Ga", 0.6679, 0.167, 0.0576], ["Ga", 0.8335, 0.4998, 0.0578], ["Ga", 0.0003, 0.8329, 0.0581], ["Ga", 0.0001, 0.333, 0.0573], ["N", 0.0, 0.5, 0.0725], ["N", 0.1667, 0.8333, 0.0725], ["N", 0.0, 0.0, 0.0725], ["N", 0.1667, 0.3333, 0.0725], ["N", 0.3333, 0.6667, 0.0725], ["N", 0.3333, 0.1667, 0.0725], ["N", 0.5, 0.5, 0.0725], ["N", 0.6667, 0.8333, 0.0725], ["N", 0.5, 0.0, 0.0725], ["N", 0.6667, 0.3333, 0.0725], ["N", 0.8333, 0.6667, 0.0725], ["N", 0.8333, 0.1667, 0.0725], ["Ga", 0.0, 0.5, 0.1163], ["Ga", 0.1667, 0.8333, 0.1163], ["Ga", 0.0, 0.0, 0.1163], ["Ga", 0.1667, 0.3333, 0.1163], ["Ga", 0.3333, 0.6667, 0.1163], ["Ga", 0.3333, 0.1667, 0.1163], ["Ga", 0.5, 0.5, 0.1163], ["Ga", 0.6667, 0.8333, 0.1163], ["Ga", 0.5, 0.0, 0.1163], ["Ga", 0.6667, 0.3333, 0.1163], ["Ga", 0.8333, 0.6667, 0.1163], ["Ga", 0.8333, 0.1667, 0.1163], ["N", 0.1667, 0.6667, 0.1306], ["N", 0.3333, 1.0, 0.1306], ["N", 0.1667, 0.1667, 0.1306], ["N", 0.3333, 0.5, 0.1306], ["N", 0.5, 0.8333, 0.1306], ["N", 0.5, 0.3333, 0.1306], ["N", 0.6667, 0.6667, 0.1306], ["N", 0.8333, 1.0, 0.1306], ["N", 0.6667, 0.1667, 0.1306], ["N", 0.8333, 0.5, 0.1306], ["N", 0.0, 0.8333, 0.1306], ["N", 1.0, 0.3333, 0.1306], ["Ga", 0.1667, 0.6667, 0.1744], ["Ga", 0.3333, 1.0, 0.1744], ["Ga", 0.1667, 0.1667, 0.1744], ["Ga", 0.3333, 0.5, 0.1744], ["Ga", 0.5, 0.8333, 0.1744], ["Ga", 0.5, 0.3333, 0.1744], ["Ga", 0.6667, 0.6667, 0.1744], ["Ga", 0.8333, 1.0, 0.1744], ["Ga", 0.6667, 0.1667, 0.1744], ["Ga", 0.8333, 0.5, 0.1744], ["Ga", 0.0, 0.8333, 0.1744], ["Ga", 1.0, 0.3333, 0.1744], ["N", 0.0, 0.5, 0.1887], ["N", 0.1667, 0.8333, 0.1887], ["N", 0.0, 0.0, 0.1887], ["N", 0.1667, 0.3333, 0.1887], ["N", 0.3333, 0.6667, 0.1887], ["N", 0.3333, 0.1667, 0.1887], ["N", 0.5, 0.5, 0.1887], ["N", 0.6667, 0.8333, 0.1887], ["N", 0.5, 0.0, 0.1887], ["N", 0.6667, 0.3333, 0.1887], ["N", 0.8333, 0.6667, 0.1887], ["N", 0.8333, 0.1667, 0.1887], ["Ga", 0.0, 0.5, 0.2325], ["Ga", 0.1667, 0.8333, 0.2325], ["Ga", 0.0, 0.0, 0.2325], ["Ga", 0.1667, 0.3333, 0.2325], ["Ga", 0.3333, 0.6667, 0.2325], ["Ga", 0.3333, 0.1667, 0.2325], ["Ga", 0.5, 0.5, 0.2325], ["Ga", 0.6667, 0.8333, 0.2325], ["Ga", 0.5, 0.0, 0.2325], ["Ga", 0.6667, 0.3333, 0.2325], ["Ga", 0.8333, 0.6667, 0.2325], ["Ga", 0.8333, 0.1667, 0.2325], ["N", 0.1667, 0.6667, 0.2468], ["N", 0.3333, 1.0, 0.2468], ["N", 0.1667, 0.1667, 0.2468], ["N", 0.3333, 0.5, 0.2468], ["N", 0.5, 0.8333, 0.2468], ["N", 0.5, 0.3333, 0.2468], ["N", 0.6667, 0.6667, 0.2468], ["N", 0.8333, 1.0, 0.2468], ["N", 0.6667, 0.1667, 0.2468], ["N", 0.8333, 0.5, 0.2468], ["N", 0.0, 0.8333, 0.2468], ["N", 1.0, 0.3333, 0.2468], ["H", 0.3333, 1.0, 0.2697], ["H", 0.1667, 0.1667, 0.2697], ["H", 0.3333, 0.5, 0.2697], ["H", 0.5, 0.8333, 0.2697], ["H", 0.6667, 0.6667, 0.2697], ["H", 0.6667, 0.1667, 0.2697], ["H", 0.8333, 0.5, 0.2697], ["H", 0.0, 0.8333, 0.2697], ["H", 1.0, 0.3333, 0.2697], ["O", 0.3056, 0.7477, 0.8408], ["O", 0.6688, 0.3308, 0.9573], ["O", 0.1789, 0.8322, 0.9584], ["O", 0.1801, 0.3381, 0.9578], ["Y", 0.3492, 0.3261, 0.6981], ["Y", 0.6574, 0.2763, 0.8624], ["O", 0.7965, 0.3279, 0.9024], ["Y", 0.2769, 0.9178, 0.8162], ["Zr", 0.0047, 0.2847, 0.8623], ["O", 0.9977, 0.8582, 0.7763], ["O", 0.0835, 0.4842, 0.8423], ["Zr", 0.3333, 0.006, 0.6959], ["O", 0.4613, 0.0624, 0.8481], ["O", 0.8695, 0.8409, 0.9113], ["O", 0.6682, 0.5173, 0.9077], ["O", 0.1524, 0.3304, 0.672], ["O", 0.719, 0.2303, 0.7852], ["O", 0.478, 0.3438, 0.8519], ["Zr", 0.6833, 0.054, 0.8122], ["O", 0.6756, 0.3231, 0.6698], ["Zr", 0.5617, 0.5374, 0.8725], ["O", 0.2889, 0.6662, 0.9009], ["O", 0.1573, 0.2455, 0.7258], ["Zr", 0.9839, 0.8518, 0.6918], ["O", 0.1485, 0.9006, 0.7234], ["O", 0.3321, 0.6487, 0.6683], ["O", 0.2281, 0.7831, 0.7722], ["O", 0.8358, 0.6628, 0.9582], ["O", 0.8503, 0.6868, 0.6663], ["Zr", 0.057, 0.8721, 0.928], ["O", 0.9442, 0.9815, 0.7231], ["Y", 0.6575, 0.1359, 0.9318], ["O", 0.044, 0.7558, 0.8337], ["O", 0.7306, 0.685, 0.8473], ["Y", 0.1017, 0.659, 0.8696], ["O", 0.4805, 0.0075, 0.728], ["O", 0.3257, 0.6796, 0.723], ["O", 0.3609, 0.165, 0.7266], ["O", 0.4685, 0.5112, 0.7283], ["O", 0.8898, 0.2408, 0.7257], ["Zr", 0.4656, 0.7947, 0.871], ["Zr", 0.0366, 0.7194, 0.755], ["Zr", 0.4939, 0.5287, 0.7726], ["O", 0.4867, 0.0109, 0.6687], ["O", 0.4233, 0.5904, 0.8509], ["Zr", 0.4245, 0.8126, 0.7571], ["O", 0.8393, 0.1532, 0.9561], ["O", 0.2348, 0.8777, 0.8988], ["O", 0.4851, 0.9839, 0.9608], ["O", 0.7972, 0.999, 0.7901], ["O", 0.4912, 0.513, 0.6703], ["O", 0.4908, 0.9763, 0.7895], ["Y", 0.1483, 0.5198, 0.6969], ["O", 0.5937, 0.7994, 0.737], ["O", 0.1742, 0.3056, 0.8405], ["Zr", 0.2648, 0.4924, 0.9263], ["O", 0.2256, 0.0731, 0.8435], ["O", 0.8352, 0.1528, 0.6689], ["Zr", 0.6896, 0.7026, 0.9359], ["O", 0.1598, 0.8585, 0.6691], ["Zr", 0.4988, 0.6818, 0.6968], ["Y", 0.4764, 0.3351, 0.9364], ["O", 0.6451, 0.8211, 0.6708], ["Y", 0.7943, 0.8452, 0.7596], ["Zr", 0.8562, 0.3655, 0.7567], ["Y", 0.8032, 0.8856, 0.8698], ["Zr", 0.9861, 0.158, 0.6984], ["O", 0.2983, 0.101, 0.7881], ["O", 0.512, 0.9332, 0.9049], ["Y", 0.0156, 0.1499, 0.9306], ["O", 0.6366, 0.9092, 0.8462], ["O", 0.3312, 0.1562, 0.6687], ["Y", 0.1527, 0.0705, 0.7519], ["O", 0.0141, 0.9851, 0.9597], ["O", 0.8759, 0.7032, 0.7244], ["O", 0.5025, 0.1976, 0.903], ["O", 0.0926, 0.3673, 0.9025], ["O", 0.4116, 0.6627, 0.7869], ["O", 0.9901, 0.5112, 0.6682], ["O", 0.3347, 0.1647, 0.9604], ["Zr", 0.2703, 0.5347, 0.8228], ["O", 0.9994, 0.5389, 0.7284], ["Zr", 0.8452, 0.6346, 0.8181], ["Zr", 0.3203, 0.0729, 0.8819], ["O", 0.601, 0.7313, 0.8947], ["Y", 0.6737, 0.1536, 0.6967], ["Zr", 0.3271, 0.259, 0.8202], ["O", 0.8057, 0.2065, 0.8424], ["Zr", 0.8468, 0.4941, 0.9309], ["O", 0.672, 0.8354, 0.9602], ["O", 0.2987, 0.4025, 0.7934], ["O", 0.326, 0.6613, 0.9582], ["O", 0.9188, 0.1018, 0.885], ["O", 0.6961, 0.6496, 0.785], ["O", 0.6984, 0.3322, 0.7311], ["Y", 0.5081, 0.1779, 0.7645], ["O", 0.1568, 0.0637, 0.907], ["O", 0.9053, 0.549, 0.7811], ["O", 0.5251, 0.5324, 0.9601], ["O", 0.7921, 0.4779, 0.8431], ["Y", 0.8209, 0.5112, 0.6949], ["O", 0.9836, 0.4936, 0.9582], ["O", 0.001, 0.0166, 0.6674], ["Zr", 0.341, 0.8291, 0.9346], ["O", 0.5013, 0.358, 0.7875], ["O", 0.3918, 0.4434, 0.9051], ["O", 0.9832, 0.6655, 0.9078]]}, "definitions": "The barrier for holes is the channel's valence edge less the insulator's, and that for electrons is the insulator's conduction edge less the channel's. By our own rule, the glass's valence edge passes over one filled level for every 20 anions, which in oxides usually puts it 0.2 to 0.7 eV under the highest, and with nitrogen can put it further. Its conduction edge passes over up to as many empty levels that are spread over fewer than ten atoms.", "notes_on_the_results": {"known_limit": "Against 12 measured cases on GaN and SiC, ten of this method's conduction edges were within about 0.8 eV, as often high as low. MgO's was about 3 eV too low, and that of an oxide of Al and Ti 1.5 eV too high. So a change in the barrier for electrons between insulators was no better than predicting none. "}, "run_times": ["r²SCAN and HSE06 on the channel's crystal (4 atoms): 11 s on 16 vCPUs (Intel Xeon).", "melt, quench and vibrations of the glass with PET-MAD, 6 runs (98 atoms): 1,517 to 1,562 s each on 4 vCPUs (AMD EPYC).", "r²SCAN relaxation of the glass in the DFT code, 6 runs (98 atoms): 111 to 409 s each on 16 vCPUs (AMD EPYC).", "levels of the glass in the DFT code, once with HSE06 and twice with dielectric-dependent PBE0, 6 runs (98 atoms): 197 to 481 s each on 16 vCPUs (AMD EPYC, Intel Xeon).", "melt and quench of the insulator on the channel with PET-MAD, 10 runs (275 atoms): 709 to 1,829 s each on 16 vCPUs (AMD EPYC, Intel Xeon).", "r²SCAN relaxation of the stack in the DFT code, 10 runs (365 atoms): 313 to 678 s each on 16 vCPUs (AMD EPYC, Intel Xeon)."]}